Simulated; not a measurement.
{"formula": "AlAsO4", "space_group": "Cmmm", "property": "spin–orbit splittings at the band edges", "method": {"name": "r²SCAN with spin–orbit coupling", "program": "dft", "known_error": "In our tests on 11 semiconductors with no atom heavier than tellurium, r²SCAN's split-off energies were typically 5% under the measured ones (in Carrier and Wei, arXiv:cond-mat/0403409), while its gaps are usually too narrow, and its spin splittings have had only one test against measurement (Sakano et al., arXiv:1205.3005)."}, "notes": ["The bands, and so the gap, were made self-consistent with spin–orbit coupling, with no atom moved.", "The crystal has an inversion, which with time reversal keeps every level twofold, so no band's spins are split.", "The remaining notes are on the crystal's structure and ground state.", "The gap in r²SCAN is typically 20 to 30% too narrow, by our tests."], "caution": "The crystal's structure or ground state is in some doubt; see the notes after the results.", "structure": {"cell": {"a": 5.993, "b": 6.339, "c": 2.827}, "sites": [["Al", "2a", 0, 0, 0], ["As", "2c", 0.5, 0, 0.5], ["O", "4h", 0.2003, 0, 0.5], ["O", "4i", 0, 0.3099, 0]], "relaxed_in": "r²SCAN", "starting_structure": "a calculated one from the Alexandria database"}, "values": {"r²SCAN_gap_without_the_coupling_eV": 2.32, "r²SCAN_gap_with_the_coupling_eV": 2.33, "valence_top_at": "Γ", "conduction_bottom_at": "Γ", "valence_spin_splitting_meV": 0, "valence_spin_splitting_coefficient_α_eV_Å": 0, "conduction_spin_splitting_meV": 0, "conduction_spin_splitting_coefficient_α_eV_Å": 0}, "ground_state": {"method": "r²SCAN", "program": "dft", "energy_above_hull_meV_per_atom": 11, "magnetic_order": "none"}, "notes_on_the_results": {"notes": ["Without the coupling, neither edge is a threefold level that lies clear of the other bands, so no split-off energy is given.", "The remaining notes are on the crystal's structure and ground state.", "The crystal lies 11 meV per atom above another structure of this formula, a measured one (COD 9008401) in space group P3_221."]}, "run_times": {"this_property": ["r²SCAN+SOC single point with band energies (6 atoms, 168 k-points, with a search for the band edges over many further k-points): 5 s on 16 vCPUs (AMD EPYC)."]}}